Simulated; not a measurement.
{"formula": "Ru2FeSn", "space_group": "Fm-3m", "property": "Mössbauer parameters", "of": {"nucleus": "99Ru"}, "method": {"name": "r²SCAN", "program": "dft", "known_error": "In our tests its isomer shifts missed 11 measured ones by 0.06 mm/s on average, of a range of 1.9."}, "notes": ["The parameters are for atoms at rest. Velocities are for the γ ray of 89.4 keV.", "The hyperfine field rests on the calculated magnetic order, leaves out its orbital and dipolar parts, which can be as large, and isn't given as a value. In our tests on two oxides, with parallel spins, it was 0.9 and 2.9 times the measured one.", "The isomer shift is against Ru metal, from the density at the nucleus by a straight line that is fitted to the measured shifts of 11 sites. Four of those are complex ions, which we calculated in salts of our own choice.", "The values leave out spin–orbit coupling.", "The remaining notes are on the crystal's structure and ground state.", "r²SCAN can give a metal moments that are too large, or that the real one lacks, and can choose the wrong order."], "values": {"sites": {"Ru": {"isomer_shift_mm_per_s": -0.58, "quadrupole_coupling_mm_per_s": 0, "contact_hyperfine_field_T": null}}}, "structure": {"cell": {"a": 6.184}, "sites": [["Ru", "8c", 0.25, 0.25, 0.25], ["Fe", "4a", 0, 0, 0], ["Sn", "4b", 0.5, 0.5, 0.5]], "relaxed_in": "r²SCAN", "starting_structure": "a measured one from the Crystallography Open Database"}, "ground_state": {"method": "r²SCAN", "program": "dft", "energy_above_hull_meV_per_atom": 0, "magnetic_order": "ferromagnetic"}, "notes_on_the_results": {"notes": ["At Ru the calculation gives a contact hyperfine field of −37.6 T, counted as positive along the crystal's net spin moment.", "By Löwdin's projections, Ru's d orbitals hold 7.63 electrons. These counts move charge from anions to cations, so they compare only between sites with like neighbours, and to about 0.03 electron."]}, "run_times": {"this_property": ["r²SCAN single point with electric field gradients (4 atoms, 26×26×26 k-mesh, spin-polarised): 34 s on 16 vCPUs (AMD EPYC).", "r²SCAN single point with electric field gradients (4 atoms, 19×19×19 k-mesh, spin-polarised): 35 s on 4 vCPUs (AMD EPYC).", "r²SCAN single point (4 atoms, 15×15×15 k-mesh, spin-polarised): 23 s on 4 vCPUs (AMD EPYC).", "Together these used 13 vCPU-minutes."]}}